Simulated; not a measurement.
{"formula": "MoO3", "space_group": "R3c", "property": "elastic stiffness", "method": {"name": "r²SCAN, from the stresses under strains of about 1% with the atoms relaxed, at 0 K", "program": "dft", "known_error": "In our tests of r²SCAN on semiconductors and insulators without moments, the bulk modulus was typically 6% from the measured one (167 crystals), and the shear modulus 4%, mostly too high (57)."}, "notes": ["The constants are the independent ones, in Voigt's notation, with x along a and y in the plane of a and b.", "The first three moduli are a polycrystal's, as Hill's means of Reuss's and Voigt's bounds, and they give the sound speeds and the Debye temperature. The hydrostatic bulk modulus is a single crystal's, in the limit of zero pressure. The minimum conductivity is Cahill's estimate of what vibrations alone would carry in the same solid fully disordered, at high temperature, and isn't the crystal's.", "An elastically stable crystal can still have unstable vibrations.", "The remaining notes are on the crystal's structure and ground state.", "The gap in r²SCAN is typically 20 to 30% too narrow, by our tests."], "caution": "Some of these results are doubtful; see the notes after them.", "structure": {"cell": {"a": 5.266, "c": 13.459}, "sites": [["Mo", "6a", 0, 0, 0], ["O", "18b", 0.0002, 0.4286, 0.2747]], "relaxed_in": "r²SCAN", "starting_structure": "a calculated one from the Alexandria database"}, "values": {"bulk_modulus_GPa": 33.9, "shear_modulus_GPa": 25.3, "young_modulus_GPa": 60.8, "poisson_ratio": 0.2, "elastically_stable": true, "elastic_constants_GPa": {"C11": 69.3, "C12": -11.6, "C13": 21.6, "C33": 153, "C44": 15.0, "C14": 11.3}, "density_g_per_cm3": 4.44, "hydrostatic_bulk_modulus_GPa": 28.5, "bulk_modulus_bounds_GPa": [28.5, 39.4], "shear_modulus_bounds_GPa": [19.2, 31.4], "universal_anisotropy_index": 3.6, "bulk_over_shear_modulus": 1.34, "young_moduli_along_x_y_z_GPa": [57.1, 57.1, 137], "linear_compressibilities_along_x_y_z_per_TPa": [16.6, 16.6, 1.84], "longitudinal_sound_speed_km_per_s": 3.91, "transverse_sound_speed_km_per_s": 2.39, "mean_sound_speed_km_per_s": 2.64, "debye_temperature_K": 330, "minimum_lattice_thermal_conductivity_W_per_m_K": 0.85}, "measured": ["Measured on MoO3 (Pnma): Debye temperature 340 K (calorimetric, specific heat).", "Measured on MoO3 (orthorhombic, Pnma): density 4.6 g/cm³.", "Measured on MoO3 (molybdite, Pnma): density 4.71 g/cm³ (299 K, X-ray density).", "Measured on MoO3 (Pnma): density 4.69 g/cm³ (298 K)."], "ground_state": {"method": "r²SCAN", "program": "dft", "energy_above_hull_meV_per_atom": 14, "magnetic_order": "none"}, "notes_on_the_results": {"notes": ["The crystal is so anisotropic that its polycrystal's moduli are only a rough guide.", "The remaining notes are on the crystal's structure and ground state.", "The crystal's relaxation began in space group Cc with 8 atoms in the primitive cell, and ended within 0.03 Å of the higher symmetry of space group R3c.", "The crystal lies 14 meV per atom above another structure of this formula, one from the Materials Project in space group P2_1/c."]}, "run_times": {"this_property": ["r²SCAN relaxation in a fixed cell for the elastic constants, 9 runs (8 atoms, 180 k-points): from 6 s (1 step) to 15 s (6 steps) on 16 vCPUs (AMD EPYC), summing to 1.7 min."]}}